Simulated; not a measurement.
{"formula": "ZnTiF6", "space_group": "R-3", "property": "point defect", "of": {"defect": "S on F's site"}, "method": {"name": "r²SCAN supercell at one k-point, searched from several starting structures in PBEsol, relaxed in VASP, given its energies by single points in our DFT code, corrected for its size, and set against HSE06's band edges", "program": "VASP 6.6.1 for the supercells' structures, with our DFT code for their energies, our DFT code for the band edges and the permittivity, and pydefect 0.10.1 for the correction", "known_error": "Twenty-four acceptors' levels were 0.26 eV from measured ones on average, and mostly too deep; formation energies were 0.5 eV off for Schottky and Frenkel pairs, nearly all in halides, and a like calculation of neutral oxygen vacancies was 0.8 eV off. All those tests but the oxygen vacancies' had VASP's energies for the supercells, and not our DFT code's. The cells weren't relaxed again in our DFT code, which would usually change the energies only slightly. A capture's relaxation and emission peak are more sensitive to that."}, "notes": ["Charges from +3 to −1 were calculated, in a supercell of 64 atoms whose images lie 10.3 Å apart. There, at one mean-value k-point, away from Γ, VASP relaxed 16 defect structures with PBEsol, and then, with r²SCAN, the best at each charge that the defect held. A relaxation stops, often at its first step in the second functional, once it is predicted to gain under 4 meV more in the first or 8 meV in the second, and that gain is counted. One that runs out of steps may have up to 50 meV left. The size correction (after Kumagai and Oba) uses a static permittivity of 8.3 to 9.2 by axis.", "The remaining notes are on the crystal's structure and ground state.", "The gap of a halide in r²SCAN is typically 25 to 35% too narrow, by our tests."], "caution": "Some of these results are doubtful; see the notes after them.", "values": {"host_band_gap_eV": 6.54, "stable_charges": [3, 1, 0, -1], "further_charges_may_be_stable": true, "transition_levels": [{"charges": "+3/+1", "above_valence_band_eV": 3.09, "below_conduction_band_eV": 3.45}, {"charges": "+1/0", "above_valence_band_eV": 3.59, "below_conduction_band_eV": 2.95}, {"charges": "0/-1", "above_valence_band_eV": 4.67, "below_conduction_band_eV": 1.88}], "formation_energy_with_fermi_level_at_valence_band_top_eV": {"+3": null, "+2": -3.81, "+1": null, "0": 2.31, "-1": 6.98}, "formation_energy_with_fermi_level_in_mid_gap_eV": 1.99, "growth_for_these_energies": {"favours_the_defect": "most", "chemical_potentials_from_elements_at_0_K_eV": {"S": 0.0, "F": -3.1}, "in_equilibrium_with": ["elemental S", "solid TiF₄ from the Materials Project", "solid ZnS from the Materials Project"]}, "unpaired_electrons": {"+3": null, "+1": null, "0": 1, "-1": 0}, "capture_of_a_carrier": {"charge_before": -1, "captures": "hole", "zero_phonon_line_eV": 4.67, "relaxation_energy_eV": 1.39, "mean_phonon_energy_meV": 57, "huang_rhys_factor": null, "classical_barrier_to_nonradiative_capture_eV": null, "emission_peak_if_radiative_eV": 3.28, "emission_width_at_300_K_eV": 0.74}}, "structure": {"cell": {"a": 5.147, "c": 13.513}, "sites": [["Zn", "3a", 0, 0, 0], ["Ti", "3b", 0, 0, 0.5], ["F", "18f", 0.0135, 0.4004, 0.2468]], "relaxed_in": "r²SCAN", "starting_structure": "a calculated one from the Materials Project"}, "ground_state": {"method": "r²SCAN", "program": "our DFT code", "energy_above_hull_meV_per_atom": 0, "magnetic_order": "none"}, "notes_on_the_results": {"notes": ["Aligned by the mean electrostatic potential, HSE06's valence-band top lies 1.31 eV below r²SCAN's, and its conduction-band bottom 0.67 eV above r²SCAN's, whose gap is 4.56 eV with the supercell's settings. Unless it is said below, a deep level stays put while those edges move, so its depth changes by that edge's shift.", "The formation energies and levels are from single points in our DFT code with r²SCAN, at the same k-point, on the structures that VASP relaxed: the perfect cell's and the defect's at charges of +3, +2, +1, 0 and −1. The elements' energies are our DFT code's too, as the chemical potentials are. The structures, the spins, the orbitals that decide which states count and the relaxation that follows a capture are VASP's. So are r²SCAN's own gap and band edges above, and the energy by which the perfect crystal traps a carrier, which therefore compares only roughly with the energies here.", "The level (+3/+1) takes more than one electron at once (negative U), and there the charge +2 lies 0.56 eV higher.", "At a charge of −1, it has 1 Ti at 2.18 Å and 1 Zn at 2.21 Å, where F had 1 Ti at 1.87 Å and 1 Zn at 2.01 Å, and lies 0.7 Å off the site. At a charge of 0, with one unpaired electron and 81% of the atoms' spin on one S, it has 1 Zn at 2.27 Å and 1 Ti at 2.38 Å, where F had 1 Ti at 1.87 Å and 1 Zn at 2.01 Å, and lies 0.7 Å off the site. At a charge of +1, it has 1 F at 1.72 Å, where F had 1 Ti at 1.87 Å and 1 Zn at 2.01 Å (of which 1 Zn is now 2.32 Å away and 1 Ti is now 2.53 Å away), and lies 0.9 Å off the site, and one F atom has moved 0.8 Å towards the defect's site. At a charge of +3, it has 2 F at 1.61 Å, where F had 1 Ti at 1.87 Å and 1 Zn at 2.01 Å (of which 1 Zn is now 2.48 Å away and 1 Ti is now 3.75 Å away), and lies 1.5 Å off the site, and one Zn atom has moved 1.4 Å away from the defect's site.", "At a charge of −1 the defect can capture a hole from the valence-band top, which frees 4.67 eV. The atoms then move, by 2.6 amu^½ Å in mass-weighted distance, and give 1.39 eV to phonons, so the emission peaks at 3.28 eV. Of that relaxation, 0.57 eV is the correction for the cell's size, mostly for the ions' polarisation beyond it. The motion and its forces are only those within the cell. By the forces that set off that motion, the phonons' mean energy is 57 meV. That makes the band 0.66 eV wide at half its height in the cold, and 0.74 eV at 300 K. The classical barrier to capture and the Huang–Rhys factor are too sensitive to the small forces that were left on the initial structure to be given. Any error in HSE06's gap passes into these energies. Stiff modes rule the phonons' mean energy, so a Huang–Rhys factor made from it would be a lower bound. The hole is taken from its band's edge, though by this method it first traps itself in this crystal, by 1.22 eV, which would lower the zero-phonon line by as much. In our tests in GaN, this method's emission peaks were 0.15 to 0.9 eV too low.", "F₂ is taken as no richer than at 1000 K and 1 bar, and all else is at 0 K. With the Fermi level near enough to the valence-band top its energy is below zero, so it would form until it had pushed the Fermi level back.", "The size correction reaches 2.1 eV, so the energy at a charge of +3 is less sure. No charge more positive than +3 was calculated, though it may reach one, so a level may be missing, and the formation energy too high. Only the nearest neighbours are listed, so longer bonds may be left out. HSE06 often makes so wide a gap too narrow, by a few tenths of an eV or, in the widest, by over 2 eV, so levels may lie further from one edge or both than is given, and one just inside the true gap may be missed. The edges' error also passes into the formation energies of charged states, and of those with a shallow or localised carrier.", "At one or more charges, the potentials at the distant atoms, on which the correction for the supercell's size is aligned, disagree among themselves. So that correction is unusually uncertain there, and the values that it's likeliest to spoil aren't given.", "With two or more holes, this defect may have a lower structure than the search found, since the atoms around it can then bond or move in more ways than were tried. So the values that this is likeliest to change aren't given, and the others are for the structures that were found.", "The remaining notes are on the crystal's structure and ground state.", "An estimate puts this formula's other structure higher. It rests on a stored DFT result in ABINIT's r²SCAN, shifted by a fit to the scale of our DFT code's r²SCAN. Only the shift depends on a structure that a learned potential relaxed."]}, "run_times": {"this_property": ["Our DFT code, r²SCAN single point (8 atoms, 98 k-points): 4 s on 4 vCPUs (AMD EPYC).", "Our DFT code, HSE06 single point (8 atoms, 4×4×4 k-mesh): 8 s on 16 vCPUs (AMD EPYC).", "Our DFT code, r²SCAN single point with band energies (8 atoms, 6×6×6 k-mesh, bands at 4 k-points): 6 s on 4 vCPUs (Intel Xeon).", "Our DFT code, r²SCAN DFPT Γ-point phonons, permittivity and Born charges with their ground state (8 atoms, 98 k-points, further k-points of its own for the field's response): 15 s on 16 vCPUs (AMD EPYC).", "pydefect, finite-size charge corrections, 19 runs: 2 to 3 s each on 4 vCPUs (AMD EPYC), summing to 43 s.", "Our DFT code, r²SCAN single point, 6 runs (64 atoms, 1 k-point): from 30 s to 45 s (spin-polarised, charged cell) on 4 vCPUs (Intel Xeon), summing to 3.5 min.", "Its runs, timed or not, include those on the perfect crystal, and any on an element, but not those behind its hull of competing phases."]}}